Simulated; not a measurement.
{"formula": "Mn4Ir7Ge6", "space_group": "Im-3m", "property": "plasma frequency and Fermi velocity", "method": {"name": "r²SCAN", "program": "The DFT code and BoltzTraP2 26.3.1", "known_error": "In our tests on 28 metals, its plasma frequencies missed the measured ones by 13% in the median and were mostly too high, most of all in the magnets Fe and FeSn, at 1.7 and 2.6 times the measured."}, "notes": ["BoltzTraP2 interpolated the bands from 84 irreducible k-points. The sums over the Fermi surface are at 300 K, without spin–orbit coupling. The plasma frequency is Drude's, unscreened. All electrons are taken to have one mean free path λ, which isn't calculated. Correlations that make electrons heavier are left out.", "These are the figures of the magnetic order that is given, and can change much with that order.", "The remaining notes are on the crystal's structure and ground state.", "r²SCAN can give a metal moments that are too large, or that the real one lacks, and can choose the wrong order."], "caution": "The crystal's structure or ground state is in some doubt; see the notes after the results.", "values": {"plasma_frequency_eV": 2.61, "rms_fermi_velocity_1e5_m_per_s": 3.57, "resistivity_times_mean_free_path_1e-16_ohm_m2": 27.6, "spin_polarisation_of_current_percent": 68}, "structure": {"cell": {"a": 8.036}, "sites": [["Mn", "8c", 0.25, 0.25, 0.25], ["Ir", "2a", 0, 0, 0], ["Ir", "12d", 0.25, 0, 0.5], ["Ge", "12e", 0.3068, 0, 0]], "relaxed_in": "r²SCAN", "starting_structure": "a calculated one from the Materials Project"}, "ground_state": {"method": "r²SCAN", "program": "dft", "energy_above_hull_meV_per_atom": 43, "magnetic_order": "ferromagnetic", "kind_of_order_is_decided_in_this_method": false}, "notes_on_the_results": {"notes": ["The mean plasma frequency is 2.39 eV for the majority spin and 1.04 eV for the minority spin, which add in squares. In these sums the two spins have 0.21 and 0.10 states per eV and atom, with root-mean-square velocities of 3.99 and 2.49 × 10⁵ m/s. With one relaxation time, the current's spin polarisation is 68%, in favour of the majority spin.", "The remaining notes are on the crystal's structure and ground state.", "The magnetic order is undecided, since the lowest states are too close to rank with confidence."]}, "run_times": {"this_property": ["r²SCAN single point with band energies, 5 runs (17 atoms, 7×7×7 k-mesh, spin-polarised): from 15 s (bands at 20 k-points) to 55 s (bands at 320 k-points) on 16 vCPUs (AMD EPYC), summing to 2.8 min.", "BoltzTraP2, band interpolation and Boltzmann transport, 3 runs (17 atoms, 12 bands): from 4 s (20 irreducible k-points) to 5 s (84 irreducible k-points) on 4 vCPUs (Intel Xeon), summing to 13 s.", "Together these used 45 vCPU-minutes."]}}